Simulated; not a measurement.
{"formula": "K2VF6", "space_group": "C2/m", "property": "effective masses", "method": {"name": "r²SCAN+U without spin–orbit coupling or phonons, as the bare bands' conductivity masses, averaged over each edge's carriers at 300 K", "program": "The DFT code and BoltzTraP2 26.3.1"}, "notes": ["A carrier's mass is the harmonic mean over directions.", "The distance to the next band is the least at one k-point, among the states within 0.1 eV of the edge.", "A density-of-states mass is that of one band with both spins which would hold as many carriers.", "The moments are held in their order, which a real crystal may have lost at 300 K. Another order, even of nearly the same energy, can halve or double a heavy mass.", "Values are capped at 50 mₑ. A heavier mass is only rough, and the interpolation's noise can make it far too light.", "These masses can depend strongly on the U, and with the same U two codes differed by a quarter in one of our tests. Real carriers in such a crystal may hop as small polarons, which are left out.", "Coordinates of k are in the reciprocal axes of the conventional cell.", "The remaining notes are on the crystal's structure and ground state.", "In our tests on five chlorides and bromides, the gap in r²SCAN with a U was up to 1.5 eV too narrow. We have tested no fluoride, whose gap may be several eV too narrow.", "r²SCAN+U can choose the wrong magnetic order, or give one to a crystal that really has none.", "A U can give moments to a compound with one d electron that really has none, as it does the metal SrVO₃, and VO₂, whose ions really pair.", "With a U, an order of the d orbitals can distort a crystal far more than it really does."], "caution": "Some of these results are doubtful; see the notes after them.", "values": {"electron_mass_mₑ": 22, "electron_masses_by_direction_mₑ": {"along b": 9.3, "at 2° from the normal to the ab plane": "over 50", "at 2° from a": "over 50"}, "electron_density_of_states_mass_mₑ": 17, "effective_density_of_conduction_states_at_300_K_per_cm3": 1.8e+21, "conduction_bottom_at": "zone-boundary point k = (1, 0, −0.5)", "distance_to_the_next_conduction_band_of_its_spin_eV": 0.0, "distance_to_the_conduction_bottom_of_the_other_spin_eV": 0.71, "hole_mass_mₑ": 12, "hole_masses_by_direction_mₑ": {"at 4° from a": 9.0, "at 4° from the normal to the ab plane": 13, "along b": 14}, "hole_density_of_states_mass_mₑ": 5.7, "effective_density_of_valence_states_at_300_K_per_cm3": 3.4e+20, "valence_top_at": "zone-boundary point k = (1, 0, 0)", "distance_to_the_next_valence_band_of_its_spin_eV": 2.74, "distance_to_the_valence_top_of_the_other_spin_eV": 2.74}, "structure": {"cell": {"a": 9.886, "b": 5.588, "c": 4.616, "beta": 90.01}, "sites": [["K", "4i", 0.3317, 0, 0.7026], ["V", "2a", 0, 0, 0], ["F", "4i", 0.1586, 0, 0.2207], ["F", "8j", 0.077, 0.2328, 0.7718]], "relaxed_in": "r²SCAN+U (U = 1 eV on V)", "starting_structure": "a calculated one, made by putting other elements into a structure from the Materials Project or the Crystallography Open Database and relaxing it with the learned potential PET-OMat"}, "ground_state": {"method": "r²SCAN+U", "program": "dft", "energy_above_hull_meV_per_atom": 0, "magnetic_order": "ferromagnetic", "kind_of_order_is_decided_in_this_method": false}, "notes_on_the_results": {"notes": ["The conduction band comes within 0.02 eV of its bottom at the zone-boundary point k = (1, 0, 0) too.", "Electrons, whose edge lies at the zone-boundary point k = (1, 0, −0.5): 9.27 mₑ along b, 57 at 2° from the normal to the ab plane and 96 at 2° from a, with a harmonic mean of 22.1. Their band comes within 0.02 eV of that edge at the zone-boundary point k = (1, 0, 0), where the gap counts as direct. Their density-of-states mass, that of one band with both spins which would hold as many carriers as all their valleys do, is 17.3 mₑ. At the edge's own wavevector, the next band of its spin lies 0.18 eV higher. Among the states within 0.1 eV of the edge, that vertical distance falls to zero. The other spin's edge lies about 0.71 eV higher.", "The gap of these bands, 1.33 eV, is well under HSE06's, 3.23, but HSE06 can overstate the gaps of such compounds, so either may be the nearer.", "The remaining notes are on the crystal's structure and ground state.", "The crystal's relaxation began in space group P-3m1 with 9 atoms in the primitive cell, and didn't keep that symmetry.", "The magnetic order is undecided, since the lowest states are too close to rank with confidence."], "on_the_method": {"known_error": "We have no test on magnets or on bands as narrow as its electrons' and holes', whose masses depend strongly on the functional and the U, and whose real carriers often hop as small polarons."}}, "run_times": {"this_property": ["r²SCAN+U single point with band energies, 4 runs (9 atoms, 320 k-points, spin-polarised): from 16 s (bands at 119 k-points) to 40 s (bands at 320 k-points) on 16 vCPUs (Intel Xeon), summing to 1.7 min.", "BoltzTraP2, band interpolation and Boltzmann transport (9 atoms, 3 bands, 375 irreducible k-points): 5 s on 4 vCPUs (Intel Xeon).", "Together these used 28 vCPU-minutes."]}}